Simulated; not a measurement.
{"formula": "Sr3CaSb2S", "space_group": "Immm", "property": "orbital make-up of the electronic states", "method": {"name": "r²SCAN+rVV10, with Löwdin's projections of the states", "program": "our DFT code", "known_error": "In our tests on 61 crystals, our DFT code and VASP agreed within 0.05 eV on a centre and 1 point on a share nine times in ten, but another choice of orbitals often changes a share by 10 to 60% of itself, and typically moves a centre by 0.1 eV, or by 0.3 for an early metal's d and 0.7 for a metal's p."}, "notes": ["Our DFT code projects the states on free atoms' orbitals, made orthogonal by Löwdin's method, and our own script averages over energy, so counts and shares are approximate.", "A shell's centre is the mean energy of the middle 80% of its filled states, over all its element's atoms, and its marks are the means around their 10% and 90% points. Its count includes its share of the bonds, so a formally empty shell has one too.", "Energies are from the valence-band top, and states are counted down to −17 eV. A shell may have gaps between its marks, so its centre is a mean and needn't be a level. Weight in a distant band can pull a mark far out, and the centre too.", "The shares of the highest filled and the lowest empty state are means over any states that are degenerate with them. Those within 0.3 eV can differ, since a flatter band nearby can outweigh that state.", "The rest of the states lies in shells that aren't named, such as most elements' outer s, or in no orbital, as between the atoms. Most metals' empty p shells aren't projected on, so their neighbours' counts and shares take in part of that weight.", "The empty d shells of Sr and Ca are projected on for the shares, and not for the counts.", "The d shells of Sr and Ca are wide enough to take in part of the neighbours' states, so their weight in the filled states can be too high.", "These states are calculated without spin–orbit coupling, which would split Sb 5p.", "The remaining notes are on the crystal's structure and ground state.", "Without spin–orbit coupling, a narrow gap in r²SCAN+rVV10 of a compound of Sb, Te, Hg or Tl can be too wide as well as too narrow.", "With spin–orbit coupling a gap in r²SCAN+rVV10 is usually too narrow, so it needn't be nearer the real one than the gap without."], "structure": {"cell": {"a": 5.209, "b": 5.393, "c": 17.2}, "sites": [["Sr", "2a", 0, 0, 0], ["Sr", "4j", 0.5, 0, 0.3239], ["Ca", "2c", 0.5, 0.5, 0], ["Sb", "4j", 0.5, 0, 0.1327], ["S", "2d", 0.5, 0, 0.5]], "relaxed_in": "r²SCAN+rVV10", "starting_structure": "a calculated one from the Alexandria database"}, "values": {"filled_shells": {"Sb 5s": {"electrons_per_atom": 1.8, "centre_eV": -8.04, "lower_mark_eV": -8.2, "upper_mark_eV": -7.8}, "Sb 5p": {"electrons_per_atom": 4.9, "centre_eV": -1.16, "lower_mark_eV": -1.9, "upper_mark_eV": -0.5}, "S 3p": {"electrons_per_atom": 5.4, "centre_eV": -3.82, "lower_mark_eV": -4.4, "upper_mark_eV": -2.6}}, "shares_within_0.3_eV_of_the_valence_band_top_percent": {"Sb 5p": 79, "Sr 4d": 11, "S 3p": 4, "Ca 3d": 1, "the rest": 4}, "shares_within_0.3_eV_of_the_conduction_band_bottom_percent": {"Sr 4d": 71, "Ca 3d": 13, "Sb 5p": 3, "Sb 5s": 1, "the rest": 11}, "shares_of_the_highest_filled_state_percent": {"Sb 5p": 81, "Sr 4d": 10, "S 3p": 6, "Sb 5s": 1, "the rest": 2}, "shares_of_the_lowest_empty_state_percent": {"Sr 4d": 77, "Ca 3d": 12, "the rest": 10}}, "ground_state": {"method": "r²SCAN+rVV10", "program": "our DFT code", "energy_above_hull_meV_per_atom": 77, "magnetic_order": "none"}, "run_times": {"this_property": ["Our DFT code, r²SCAN+rVV10 single point with density of states, 2 runs (7 atoms, 5×5×5 k-mesh, 11×11×11 k-mesh for the density of states): 20 to 21 s each on 16 vCPUs (AMD EPYC).", "Of these, the runs added for the analysis of the shells (methods run: r²SCAN+rVV10) used 5.3 vCPU-minutes.", "Of these, the runs added for the analysis of the band edges (methods run: r²SCAN+rVV10) used 5.6 vCPU-minutes.", "A calculation may also rest on runs that weren't added for it."]}}